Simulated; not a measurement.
{"material": "monolayer α-In₂Se₃ (octahedral In down) on Co(0001)", "family": "contacts to monolayer semiconductors", "design": {"channel": "octa-down-In2Se3", "contact": "Co", "face": null}, "system": "monolayer α-In₂Se₃ (octahedral In down) on Co(0001)", "channel": "α-In₂Se₃ (octahedral In down)", "contact": "Co", "contact_structure": "hcp", "contact_face": "(0001)", "method": "One unstrained sheet on a slab of the contact, relaxed in r²SCAN+rVV10 by our DFT code, with 0.1 eV of Gaussian smearing, from a structure that the learned potential PET-MAD had chosen and relaxed. The free sheet's HSE06 band edges, with spin–orbit shifts from r²SCAN in VASP, are placed by the electrostatic potential at the sheet's innermost atoms. The values are the cells' weighted mean.", "check_against_measurements": {"summary": "Against published spectra of 18 monolayers on clean conductors (such as those of Bruix et al.), hole barriers were 0.20 eV off (root mean square, and 0.64 at worst), and the change from one channel to another 0.13 eV off, while three monolayer transistors' electron barriers (Xing et al. and Liu et al.) were 0.16 to 0.63 eV under the calculated ones. The change from one contact to another is much less sure: in those spectra it was 0.23 eV off, no better than predicting no change (0.20), and in devices, mostly of thicker flakes that were calculated as one sheet, it was 0.34 eV off against 0.42, a gain that rests on one laboratory's series, with only 5 of 14 large calculated changes measured at half their size or more. One more measured contact gave no result, as its relaxation didn't settle. A later comparison, with one spectrum each of MoSSe, WSSe, PtTe₂, phosphorene, arsenene and PbI₂ (such as that of Sakano et al.), was worse: their hole barriers were 0.38 eV off (0.73 for phosphorene), and a change of channel 0.41 eV, against 0.73 for predicting none. Beyond those, only the dichalcogenides of Mo and W, PtSe₂, InSe and GaSe were compared. The other properties, the metallic compounds and most of the other contacts weren't.", "properties": {"electron barrier": {"bar": "missed, with an error of 0.23 eV in a change of contact in spectra, against 0.20 for predicting no change, though it met the bar in devices and, over all the spectra, for a change of channel", "least_change_taken_as_resolved": "0.45 eV"}, "hole barrier": {"bar": "missed, with an error of 0.23 eV in a change of contact in spectra, against 0.20 for predicting no change, though it met the bar in devices and, over all the spectra, for a change of channel", "least_change_taken_as_resolved": "0.45 eV"}}, "failed": {"a barrier's change between two contacts, against spectra": "an error in a change of 0.23 eV, against a bar of 0.40 and 0.20 for predicting no change, though it beat that against devices"}}, "limits": "This is an ideal, clean and static contact to an undoped sheet, unlike a metal that is evaporated straight onto one. The free sheet's edges are moved rigidly, which leaves out the contact's screening of the gap and the mixing of their states. Barriers read from transistors can be far lower. Only pure Fe, Co and Ni have spin, and no charge density wave is looked for, though a contact's free top layer can relax into one. The sheet can shift one thin slab's work function by up to about 0.3 eV.", "notes": ["its edges are moved with the potential at its middle, so once carriers enter a band that lies on one side, the barriers can be off by about 0.3 eV"], "caution": "Some of these results are doubtful; see the notes after them.", "definitions": "The electron barrier is the sheet's conduction edge less the Fermi level, and the hole barrier the Fermi level less its valence edge. The spacing is between the two facing planes of atoms. The work of separation parts the two without letting either relax.", "free_sheet": {"structure": "α", "lattice_A": [4.028, 4.028], "ionisation_energy_eV": 6.893, "electron_affinity_eV": 5.355}, "values": {"electron_barrier_eV": -0.272, "hole_barrier_eV": 1.81, "work_function_of_slab_underside_eV": 5.133, "vacuum_level_change_on_adding_sheet_eV": -0.632, "rigid_work_of_separation_J_per_m2": 2.105, "spacing_between_outer_planes_A": 2.112}, "cells": [{"contact_thickness": "5 planes", "contact_strains": [-0.0077, -0.0077], "area_A2": 98.35, "weight": 0.5, "values": {"electron_barrier_eV": -0.266, "hole_barrier_eV": 1.804, "work_function_of_slab_underside_eV": 5.126, "vacuum_level_change_on_adding_sheet_eV": -0.622, "rigid_work_of_separation_J_per_m2": 2.095, "spacing_between_outer_planes_A": 2.107}, "largest_force_eV_per_A": 0.013, "structure_from_learned_potential": {"cell_A": [[-2.014, 10.465, 0.0], [-8.056, -6.976, 0.0], [0.0, 0.0, 31.047]], "symbols": ["Se", "In", "Se", "In", "Se", "Se", "In", "Se", "In", "Se", "Se", "In", "Se", "In", "Se", "Se", "In", "Se", "In", "Se", "Se", "In", "Se", "In", "Se", "Se", "In", "Se", "In", "Se", "Se", "In", "Se", "In", "Se", "Co", "Co", "Co", "Co", "Co", "Co", "Co", "Co", "Co", "Co", "Co", "Co", "Co", "Co", "Co", "Co", "Co", "Co", "Co", "Co", "Co", "Co", "Co", "Co", "Co", "Co", "Co", "Co", "Co", "Co", "Co", "Co", "Co", "Co", "Co", "Co", "Co", "Co", "Co", "Co", "Co", "Co", "Co", "Co", "Co", "Co", "Co", "Co", "Co", "Co", "Co", "Co", "Co", "Co", "Co", "Co", "Co", "Co", "Co", "Co", "Co", "Co", "Co", "Co", "Co", "Co", "Co", "Co", "Co", "Co", "Co", "Co", "Co", "Co", "Co", "Co", "Co", "Co", "Co", "Co", "Co", "Co", "Co", "Co", "Co", "Co", "Co", "Co", "Co", "Co", "Co", "Co", "Co", "Co", "Co"], "positions_A": [[-12.717, -0.922, 23.725], [-12.629, 1.404, 22.414], [-12.928, 1.212, 19.881], [-10.619, 0.205, 18.459], [-12.423, -1.146, 16.554], [-14.683, 2.425, 23.812], [-14.736, 4.827, 22.802], [-14.906, 4.782, 20.268], [-12.883, 3.662, 18.634], [-15.064, 3.528, 16.524], [-10.813, 2.506, 24.047], [-10.688, 4.84, 22.865], [-10.861, 4.768, 20.294], [-8.783, 3.597, 18.87], [-11.014, 2.53, 16.53], [-12.724, 6.048, 23.99], [-12.674, 8.334, 22.672], [-12.848, 8.272, 20.135], [-10.775, 7.107, 18.871], [-12.379, 6.248, 16.561], [-6.6, 2.632, 24.042], [-6.65, 4.795, 22.515], [-6.744, 4.998, 20.004], [-4.863, 3.497, 18.429], [-7.254, 2.611, 16.564], [-8.592, 6.028, 23.842], [-8.689, 8.346, 22.554], [-8.574, 8.173, 20.019], [-6.437, 7.721, 17.184], [-8.394, 5.661, 16.588], [-10.646, 9.416, 23.957], [-10.679, 11.874, 23.011], [-10.894, 11.798, 20.472], [-9.01, 10.627, 18.778], [-10.261, 8.814, 16.564], [-7.543, -4.59, 14.688], [-5.216, -3.848, 14.741], [-6.995, -2.192, 14.725], [-8.818, -0.528, 14.694], [-4.654, -1.472, 14.772], [-6.459, 0.185, 14.73], [-8.27, 1.813, 14.712], [-2.335, -0.745, 14.723], [-4.111, 0.941, 14.685], [-5.918, 2.583, 14.709], [-7.726, 4.209, 14.941], [-0.0, 0.01, 14.711], [-1.793, 1.632, 14.697], [-3.61, 3.303, 14.723], [-5.401, 4.951, 14.707], [-1.279, 4.057, 14.926], [-3.069, 5.704, 14.7], [-4.89, 7.327, 14.773], [-2.546, 8.083, 14.736], [-7.95, -3.243, 12.794], [-5.618, -2.509, 12.794], [-7.42, -0.857, 12.794], [-9.222, 0.796, 12.794], [-5.088, -0.122, 12.794], [-6.89, 1.53, 12.794], [-8.692, 3.182, 12.794], [-2.756, 0.612, 12.794], [-4.558, 2.264, 12.794], [-6.36, 3.917, 12.794], [-6.148, -4.896, 12.794], [-0.424, 1.346, 12.794], [-2.226, 2.999, 12.794], [-4.028, 4.651, 12.794], [-5.83, 6.303, 12.794], [-1.696, 5.385, 12.794], [-3.498, 7.038, 12.794], [-3.286, -1.775, 12.794], [-2.968, 9.424, 12.794], [-7.526, -4.59, 10.849], [-5.194, -3.855, 10.849], [-6.996, -2.203, 10.849], [-8.798, -0.551, 10.849], [-4.664, -1.469, 10.849], [-6.466, 0.184, 10.849], [-8.268, 1.836, 10.849], [-2.332, -0.734, 10.849], [-4.134, 0.918, 10.849], [-5.936, 2.57, 10.849], [-7.738, 4.223, 10.849], [0.0, 0.0, 10.849], [-1.802, 1.652, 10.849], [-3.604, 3.305, 10.849], [-5.406, 4.957, 10.849], [-1.272, 4.039, 10.849], [-3.074, 5.691, 10.849], [-4.876, 7.344, 10.849], [-2.544, 8.078, 10.849], [-7.95, -3.243, 8.894], [-5.618, -2.509, 8.894], [-7.42, -0.857, 8.894], [-9.222, 0.796, 8.894], [-5.088, -0.122, 8.894], [-6.89, 1.53, 8.894], [-8.692, 3.182, 8.894], [-2.756, 0.612, 8.894], [-4.558, 2.264, 8.894], [-6.36, 3.917, 8.894], [-6.148, -4.896, 8.894], [-0.424, 1.346, 8.894], [-2.226, 2.999, 8.894], [-4.028, 4.651, 8.894], [-5.83, 6.303, 8.894], [-1.696, 5.385, 8.894], [-3.498, 7.038, 8.894], [-3.286, -1.775, 8.894], [-2.968, 9.424, 8.894], [-7.526, -4.59, 7.0], [-5.194, -3.855, 7.0], [-6.996, -2.203, 7.0], [-8.798, -0.551, 7.0], [-4.664, -1.469, 7.0], [-6.466, 0.184, 7.0], [-8.268, 1.836, 7.0], [-2.332, -0.734, 7.0], [-4.134, 0.918, 7.0], [-5.936, 2.57, 7.0], [-7.738, 4.223, 7.0], [0.0, 0.0, 7.0], [-1.802, 1.652, 7.0], [-3.604, 3.305, 7.0], [-5.406, 4.957, 7.0], [-1.272, 4.039, 7.0], [-3.074, 5.691, 7.0], [-4.876, 7.344, 7.0], [-2.544, 8.078, 7.0]]}, "structure_after_dft": {"cell_A": [[-2.014, 10.465, 0.0], [-8.056, -6.976, 0.0], [0.0, 0.0, 31.047]], "symbols": ["Se", "In", "Se", "In", "Se", "Se", "In", "Se", "In", "Se", "Se", "In", "Se", "In", "Se", "Se", "In", "Se", "In", "Se", "Se", "In", "Se", "In", "Se", "Se", "In", "Se", "In", "Se", "Se", "In", "Se", "In", "Se", "Co", "Co", "Co", "Co", "Co", "Co", "Co", "Co", "Co", "Co", "Co", "Co", "Co", "Co", "Co", "Co", "Co", "Co", "Co", "Co", "Co", "Co", "Co", "Co", "Co", "Co", "Co", "Co", "Co", "Co", "Co", "Co", "Co", "Co", "Co", "Co", "Co", "Co", "Co", "Co", "Co", "Co", "Co", "Co", "Co", "Co", "Co", "Co", "Co", "Co", "Co", "Co", "Co", "Co", "Co", "Co", "Co", "Co", "Co", "Co", "Co", "Co", "Co", "Co", "Co", "Co", "Co", "Co", "Co", "Co", "Co", "Co", "Co", "Co", "Co", "Co", "Co", "Co", "Co", "Co", "Co", "Co", "Co", "Co", "Co", "Co", "Co", "Co", "Co", "Co", "Co", "Co", "Co", "Co", "Co"], "positions_A": [[-12.74, -0.453, 23.708], [-12.439, 1.988, 22.204], [-13.327, 1.358, 19.466], [-10.922, 0.45, 18.636], [-12.392, -1.167, 16.8], [-14.688, 2.812, 23.813], [-14.735, 5.147, 22.751], [-14.886, 5.025, 20.164], [-12.886, 3.868, 18.509], [-15.131, 3.448, 16.836], [-10.582, 3.003, 24.245], [-10.664, 5.135, 22.785], [-10.972, 5.111, 20.189], [-8.899, 4.085, 18.668], [-10.896, 2.705, 16.91], [-12.715, 6.386, 23.865], [-12.767, 8.738, 22.7], [-12.928, 8.566, 20.138], [-10.834, 7.502, 18.677], [-12.593, 6.178, 16.959], [-6.637, 2.96, 23.847], [-6.617, 5.257, 22.55], [-6.841, 5.247, 20.019], [-4.958, 3.814, 18.634], [-7.108, 2.843, 16.921], [-8.635, 6.437, 23.776], [-8.662, 8.769, 22.583], [-8.725, 8.57, 20.047], [-6.364, 7.725, 17.128], [-8.782, 6.381, 17.021], [-10.696, 9.846, 23.86], [-10.784, 12.271, 22.867], [-11.032, 12.192, 20.266], [-9.027, 10.968, 18.819], [-10.86, 9.814, 17.196], [-7.529, -4.607, 14.84], [-5.234, -3.869, 14.818], [-7.016, -2.215, 14.821], [-8.792, -0.546, 14.882], [-4.65, -1.466, 14.836], [-6.475, 0.172, 14.818], [-8.249, 1.842, 14.889], [-2.324, -0.738, 14.862], [-4.122, 0.936, 14.833], [-5.923, 2.572, 14.825], [-7.72, 4.207, 14.886], [0.01, 0.019, 14.822], [-1.799, 1.65, 14.877], [-3.612, 3.3, 14.855], [-5.408, 4.95, 14.808], [-1.274, 4.037, 14.814], [-3.059, 5.701, 14.818], [-4.89, 7.331, 14.848], [-2.531, 8.089, 14.838], [-7.95, -3.243, 12.873], [-5.618, -2.509, 12.873], [-7.42, -0.857, 12.873], [-9.222, 0.796, 12.873], [-5.088, -0.122, 12.873], [-6.89, 1.53, 12.873], [-8.692, 3.182, 12.873], [-2.756, 0.612, 12.873], [-4.558, 2.264, 12.873], [-6.36, 3.917, 12.873], [-6.148, -4.896, 12.873], [-0.424, 1.346, 12.873], [-2.226, 2.999, 12.873], [-4.028, 4.651, 12.873], [-5.83, 6.303, 12.873], [-1.696, 5.385, 12.873], [-3.498, 7.038, 12.873], [-3.286, -1.775, 12.873], [-2.968, 9.424, 12.873], [-7.526, -4.59, 10.844], [-5.194, -3.855, 10.844], [-6.996, -2.203, 10.844], [-8.798, -0.551, 10.844], [-4.664, -1.469, 10.844], [-6.466, 0.184, 10.844], [-8.268, 1.836, 10.844], [-2.332, -0.734, 10.844], [-4.134, 0.918, 10.844], [-5.936, 2.57, 10.844], [-7.738, 4.223, 10.844], [0.0, 0.0, 10.844], [-1.802, 1.652, 10.844], [-3.604, 3.305, 10.844], [-5.406, 4.957, 10.844], [-1.272, 4.039, 10.844], [-3.074, 5.691, 10.844], [-4.876, 7.344, 10.844], [-2.544, 8.078, 10.844], [-7.95, -3.243, 8.806], [-5.618, -2.509, 8.806], [-7.42, -0.857, 8.806], [-9.222, 0.796, 8.806], [-5.088, -0.122, 8.806], [-6.89, 1.53, 8.806], [-8.692, 3.182, 8.806], [-2.756, 0.612, 8.806], [-4.558, 2.264, 8.806], [-6.36, 3.917, 8.806], [-6.148, -4.896, 8.806], [-0.424, 1.346, 8.806], [-2.226, 2.999, 8.806], [-4.028, 4.651, 8.806], [-5.83, 6.303, 8.806], [-1.696, 5.385, 8.806], [-3.498, 7.038, 8.806], [-3.286, -1.775, 8.806], [-2.968, 9.424, 8.806], [-7.526, -4.59, 6.86], [-5.194, -3.855, 6.86], [-6.996, -2.203, 6.86], [-8.798, -0.551, 6.86], [-4.664, -1.469, 6.86], [-6.466, 0.184, 6.86], [-8.268, 1.836, 6.86], [-2.332, -0.734, 6.86], [-4.134, 0.918, 6.86], [-5.936, 2.57, 6.86], [-7.738, 4.223, 6.86], [0.0, 0.0, 6.86], [-1.802, 1.652, 6.86], [-3.604, 3.305, 6.86], [-5.406, 4.957, 6.86], [-1.272, 4.039, 6.86], [-3.074, 5.691, 6.86], [-4.876, 7.344, 6.86], [-2.544, 8.078, 6.86]]}}, {"contact_thickness": "6 planes", "contact_strains": [-0.0077, -0.0077], "area_A2": 98.35, "weight": 0.5, "values": {"electron_barrier_eV": -0.277, "hole_barrier_eV": 1.815, "work_function_of_slab_underside_eV": 5.14, "vacuum_level_change_on_adding_sheet_eV": -0.642, "rigid_work_of_separation_J_per_m2": 2.115, "spacing_between_outer_planes_A": 2.117}, "largest_force_eV_per_A": 0.117, "structure_from_learned_potential": {"cell_A": [[-2.014, 10.465, 0.0], [-8.056, -6.976, 0.0], [0.0, 0.0, 33.003]], "symbols": ["Se", "In", "Se", "In", "Se", "Se", "In", "Se", "In", "Se", "Se", "In", "Se", "In", "Se", "Se", "In", "Se", "In", "Se", "Se", "In", "Se", "In", "Se", "Se", "In", "Se", "In", "Se", "Se", "In", "Se", "In", "Se", "Co", "Co", "Co", "Co", "Co", "Co", "Co", "Co", "Co", "Co", "Co", "Co", "Co", "Co", "Co", "Co", "Co", "Co", "Co", "Co", "Co", "Co", "Co", "Co", "Co", "Co", "Co", "Co", "Co", "Co", "Co", "Co", "Co", "Co", "Co", "Co", "Co", "Co", "Co", "Co", "Co", "Co", "Co", "Co", "Co", "Co", "Co", "Co", "Co", "Co", "Co", "Co", "Co", "Co", "Co", "Co", "Co", "Co", "Co", "Co", "Co", "Co", "Co", "Co", "Co", "Co", "Co", "Co", "Co", "Co", "Co", "Co", "Co", "Co", "Co", "Co", "Co", "Co", "Co", "Co", "Co", "Co", "Co", "Co", "Co", "Co", "Co", "Co", "Co", "Co", "Co", "Co", "Co", "Co", "Co", "Co", "Co", "Co", "Co", "Co", "Co", "Co", "Co", "Co", "Co", "Co", "Co", "Co", "Co", "Co", "Co", "Co", "Co", "Co"], "positions_A": [[-12.714, -0.948, 25.684], [-12.616, 1.381, 24.382], [-12.942, 1.205, 21.852], [-10.64, 0.209, 20.43], [-12.419, -1.142, 18.499], [-14.678, 2.411, 25.763], [-14.721, 4.809, 24.744], [-14.905, 4.796, 22.21], [-12.891, 3.649, 20.589], [-15.067, 3.526, 18.465], [-10.795, 2.484, 26.003], [-10.678, 4.816, 24.815], [-10.872, 4.769, 22.245], [-8.806, 3.595, 20.805], [-11.018, 2.528, 18.476], [-12.712, 6.021, 25.949], [-12.666, 8.309, 24.638], [-12.86, 8.276, 22.1], [-10.792, 7.117, 20.828], [-12.378, 6.246, 18.511], [-6.591, 2.618, 25.97], [-6.638, 4.78, 24.444], [-6.765, 5.003, 21.936], [-4.87, 3.517, 20.37], [-7.256, 2.611, 18.511], [-8.579, 6.006, 25.782], [-8.677, 8.325, 24.5], [-8.583, 8.178, 21.962], [-6.434, 7.724, 19.128], [-8.393, 5.663, 18.531], [-10.632, 9.397, 25.906], [-10.67, 11.85, 24.951], [-10.892, 11.798, 22.412], [-9.002, 10.634, 20.719], [-10.26, 8.817, 18.514], [-7.543, -4.59, 16.633], [-5.216, -3.847, 16.687], [-6.996, -2.191, 16.672], [-8.817, -0.529, 16.642], [-4.655, -1.472, 16.712], [-6.459, 0.186, 16.672], [-8.27, 1.813, 16.658], [-2.335, -0.745, 16.667], [-4.11, 0.943, 16.632], [-5.918, 2.584, 16.657], [-7.726, 4.209, 16.887], [-0.001, 0.009, 16.657], [-1.793, 1.632, 16.644], [-3.608, 3.303, 16.671], [-5.4, 4.952, 16.653], [-1.279, 4.056, 16.878], [-3.068, 5.704, 16.645], [-4.891, 7.328, 16.719], [-2.546, 8.083, 16.682], [-7.95, -3.243, 14.74], [-5.618, -2.509, 14.74], [-7.42, -0.857, 14.74], [-9.222, 0.796, 14.74], [-5.088, -0.122, 14.74], [-6.89, 1.53, 14.74], [-8.692, 3.182, 14.74], [-2.756, 0.612, 14.74], [-4.558, 2.264, 14.74], [-6.36, 3.917, 14.74], [-6.148, -4.896, 14.74], [-0.424, 1.346, 14.74], [-2.226, 2.999, 14.74], [-4.028, 4.651, 14.74], [-5.83, 6.303, 14.74], [-1.696, 5.385, 14.74], [-3.498, 7.038, 14.74], [-3.286, -1.775, 14.74], [-2.968, 9.424, 14.74], [-7.526, -4.59, 12.794], [-5.194, -3.855, 12.794], [-6.996, -2.203, 12.794], [-8.798, -0.551, 12.794], [-4.664, -1.469, 12.794], [-6.466, 0.184, 12.794], [-8.268, 1.836, 12.794], [-2.332, -0.734, 12.794], [-4.134, 0.918, 12.794], [-5.936, 2.57, 12.794], [-7.738, 4.223, 12.794], [0.0, 0.0, 12.794], [-1.802, 1.652, 12.794], [-3.604, 3.305, 12.794], [-5.406, 4.957, 12.794], [-1.272, 4.039, 12.794], [-3.074, 5.691, 12.794], [-4.876, 7.344, 12.794], [-2.544, 8.078, 12.794], [-7.95, -3.243, 10.849], [-5.618, -2.509, 10.849], [-7.42, -0.857, 10.849], [-9.222, 0.796, 10.849], [-5.088, -0.122, 10.849], [-6.89, 1.53, 10.849], [-8.692, 3.182, 10.849], [-2.756, 0.612, 10.849], [-4.558, 2.264, 10.849], [-6.36, 3.917, 10.849], [-6.148, -4.896, 10.849], [-0.424, 1.346, 10.849], [-2.226, 2.999, 10.849], [-4.028, 4.651, 10.849], [-5.83, 6.303, 10.849], [-1.696, 5.385, 10.849], [-3.498, 7.038, 10.849], [-3.286, -1.775, 10.849], [-2.968, 9.424, 10.849], [-7.526, -4.59, 8.895], [-5.194, -3.855, 8.895], [-6.996, -2.203, 8.895], [-8.798, -0.551, 8.895], [-4.664, -1.469, 8.895], [-6.466, 0.184, 8.895], [-8.268, 1.836, 8.895], [-2.332, -0.734, 8.895], [-4.134, 0.918, 8.895], [-5.936, 2.57, 8.895], [-7.738, 4.223, 8.895], [0.0, 0.0, 8.895], [-1.802, 1.652, 8.895], [-3.604, 3.305, 8.895], [-5.406, 4.957, 8.895], [-1.272, 4.039, 8.895], [-3.074, 5.691, 8.895], [-4.876, 7.344, 8.895], [-2.544, 8.078, 8.895], [-7.95, -3.243, 7.0], [-5.618, -2.509, 7.0], [-7.42, -0.857, 7.0], [-9.222, 0.796, 7.0], [-5.088, -0.122, 7.0], [-6.89, 1.53, 7.0], [-8.692, 3.182, 7.0], [-2.756, 0.612, 7.0], [-4.558, 2.264, 7.0], [-6.36, 3.917, 7.0], [-6.148, -4.896, 7.0], [-0.424, 1.346, 7.0], [-2.226, 2.999, 7.0], [-4.028, 4.651, 7.0], [-5.83, 6.303, 7.0], [-1.696, 5.385, 7.0], [-3.498, 7.038, 7.0], [-3.286, -1.775, 7.0], [-2.968, 9.424, 7.0]]}, "structure_after_dft": {"cell_A": [[-2.014, 10.465, 0.0], [-8.056, -6.976, 0.0], [0.0, 0.0, 33.003]], "symbols": ["Se", "In", "Se", "In", "Se", "Se", "In", "Se", "In", "Se", "Se", "In", "Se", "In", "Se", "Se", "In", "Se", "In", "Se", "Se", "In", "Se", "In", "Se", "Se", "In", "Se", "In", "Se", "Se", "In", "Se", "In", "Se", "Co", "Co", "Co", "Co", "Co", "Co", "Co", "Co", "Co", "Co", "Co", "Co", "Co", "Co", "Co", "Co", "Co", "Co", "Co", "Co", "Co", "Co", "Co", "Co", "Co", "Co", "Co", "Co", "Co", "Co", "Co", "Co", "Co", "Co", "Co", "Co", "Co", "Co", "Co", "Co", "Co", "Co", "Co", "Co", "Co", "Co", "Co", "Co", "Co", "Co", "Co", "Co", "Co", "Co", "Co", "Co", "Co", "Co", "Co", "Co", "Co", "Co", "Co", "Co", "Co", "Co", "Co", "Co", "Co", "Co", "Co", "Co", "Co", "Co", "Co", "Co", "Co", "Co", "Co", "Co", "Co", "Co", "Co", "Co", "Co", "Co", "Co", "Co", "Co", "Co", "Co", "Co", "Co", "Co", "Co", "Co", "Co", "Co", "Co", "Co", "Co", "Co", "Co", "Co", "Co", "Co", "Co", "Co", "Co", "Co", "Co", "Co", "Co", "Co"], "positions_A": [[-12.677, -0.576, 25.735], [-12.332, 1.835, 24.178], [-13.303, 1.321, 21.433], [-10.896, 0.403, 20.616], [-12.387, -1.195, 18.788], [-14.598, 2.709, 25.744], [-14.664, 5.056, 24.716], [-14.847, 4.978, 22.131], [-12.845, 3.831, 20.484], [-15.102, 3.427, 18.824], [-10.508, 2.92, 26.232], [-10.597, 5.04, 24.761], [-10.921, 5.054, 22.165], [-8.842, 4.04, 20.667], [-10.848, 2.68, 18.903], [-12.648, 6.287, 25.841], [-12.704, 8.644, 24.689], [-12.886, 8.516, 22.125], [-10.802, 7.457, 20.643], [-12.574, 6.144, 18.937], [-6.568, 2.85, 25.834], [-6.552, 5.155, 24.557], [-6.789, 5.195, 22.026], [-4.916, 3.776, 20.615], [-7.078, 2.799, 18.926], [-8.576, 6.354, 25.751], [-8.594, 8.679, 24.542], [-8.694, 8.524, 22.005], [-6.357, 7.703, 19.109], [-8.75, 6.312, 19.012], [-10.625, 9.753, 25.833], [-10.721, 12.179, 24.847], [-10.993, 12.14, 22.245], [-9.001, 10.933, 20.783], [-10.837, 9.77, 19.171], [-7.527, -4.601, 16.818], [-5.233, -3.871, 16.812], [-7.016, -2.21, 16.798], [-8.793, -0.547, 16.85], [-4.65, -1.476, 16.815], [-6.465, 0.172, 16.81], [-8.249, 1.845, 16.854], [-2.323, -0.74, 16.846], [-4.126, 0.931, 16.814], [-5.93, 2.57, 16.805], [-7.72, 4.206, 16.846], [0.003, 0.013, 16.803], [-1.801, 1.65, 16.842], [-3.61, 3.299, 16.832], [-5.409, 4.948, 16.788], [-1.272, 4.035, 16.8], [-3.062, 5.694, 16.797], [-4.882, 7.323, 16.842], [-2.536, 8.089, 16.818], [-7.95, -3.243, 14.872], [-5.618, -2.509, 14.872], [-7.42, -0.857, 14.872], [-9.222, 0.796, 14.872], [-5.088, -0.122, 14.872], [-6.89, 1.53, 14.872], [-8.692, 3.182, 14.872], [-2.756, 0.612, 14.872], [-4.558, 2.264, 14.872], [-6.36, 3.917, 14.872], [-6.148, -4.896, 14.872], [-0.424, 1.346, 14.872], [-2.226, 2.999, 14.872], [-4.028, 4.651, 14.872], [-5.83, 6.303, 14.872], [-1.696, 5.385, 14.872], [-3.498, 7.038, 14.872], [-3.286, -1.775, 14.872], [-2.968, 9.424, 14.872], [-7.526, -4.59, 12.794], [-5.194, -3.855, 12.794], [-6.996, -2.203, 12.794], [-8.798, -0.551, 12.794], [-4.664, -1.469, 12.794], [-6.466, 0.184, 12.794], [-8.268, 1.836, 12.794], [-2.332, -0.734, 12.794], [-4.134, 0.918, 12.794], [-5.936, 2.57, 12.794], [-7.738, 4.223, 12.794], [0.0, 0.0, 12.794], [-1.802, 1.652, 12.794], [-3.604, 3.305, 12.794], [-5.406, 4.957, 12.794], [-1.272, 4.039, 12.794], [-3.074, 5.691, 12.794], [-4.876, 7.344, 12.794], [-2.544, 8.078, 12.794], [-7.95, -3.243, 10.827], [-5.618, -2.509, 10.827], [-7.42, -0.857, 10.827], [-9.222, 0.796, 10.827], [-5.088, -0.122, 10.827], [-6.89, 1.53, 10.827], [-8.692, 3.182, 10.827], [-2.756, 0.612, 10.827], [-4.558, 2.264, 10.827], [-6.36, 3.917, 10.827], [-6.148, -4.896, 10.827], [-0.424, 1.346, 10.827], [-2.226, 2.999, 10.827], [-4.028, 4.651, 10.827], [-5.83, 6.303, 10.827], [-1.696, 5.385, 10.827], [-3.498, 7.038, 10.827], [-3.286, -1.775, 10.827], [-2.968, 9.424, 10.827], [-7.526, -4.59, 8.752], [-5.194, -3.855, 8.752], [-6.996, -2.203, 8.752], [-8.798, -0.551, 8.752], [-4.664, -1.469, 8.752], [-6.466, 0.184, 8.752], [-8.268, 1.836, 8.752], [-2.332, -0.734, 8.752], [-4.134, 0.918, 8.752], [-5.936, 2.57, 8.752], [-7.738, 4.223, 8.752], [0.0, 0.0, 8.752], [-1.802, 1.652, 8.752], [-3.604, 3.305, 8.752], [-5.406, 4.957, 8.752], [-1.272, 4.039, 8.752], [-3.074, 5.691, 8.752], [-4.876, 7.344, 8.752], [-2.544, 8.078, 8.752], [-7.95, -3.243, 6.819], [-5.618, -2.509, 6.819], [-7.42, -0.857, 6.819], [-9.222, 0.796, 6.819], [-5.088, -0.122, 6.819], [-6.89, 1.53, 6.819], [-8.692, 3.182, 6.819], [-2.756, 0.612, 6.819], [-4.558, 2.264, 6.819], [-6.36, 3.917, 6.819], [-6.148, -4.896, 6.819], [-0.424, 1.346, 6.819], [-2.226, 2.999, 6.819], [-4.028, 4.651, 6.819], [-5.83, 6.303, 6.819], [-1.696, 5.385, 6.819], [-3.498, 7.038, 6.819], [-3.286, -1.775, 6.819], [-2.968, 9.424, 6.819]]}}], "notes_on_the_results": {"notes": ["the sheet is polar, so its ionisation energy and affinity are those of the side that faces the contact; on the free sheet's far side the vacuum level differs from that side's by −1.36 eV, in r²SCAN", "in the slab's own method the sheet's conduction edge lies at −0.40 eV from the Fermi level, so with 0.1 eV of smearing electrons enter that band and hold the Fermi level there; the electron barrier uses HSE06's edge with its spin–orbit shift, which lies at +0.13 eV from that one", "a bond in the sheet has changed by over 10%, so the barriers only say where the free sheet's edges would lie"]}, "run_times": ["starting structure from the learned potential PET-MAD, 2 runs (130 to 149 atoms): 139 to 148 s each on 16 vCPUs (Intel Xeon).", "r²SCAN+rVV10 relaxation in our DFT code, 6 runs (130 to 149 atoms): 5,535 to 5,984 s each on 60 vCPUs (AMD EPYC, Intel Xeon).", "r²SCAN+rVV10 single point in our DFT code, 2 runs (130 to 149 atoms): 1,600 to 1,914 s each on 60 vCPUs (AMD EPYC).", "r²SCAN+rVV10 single points on the whole and its two parts in our DFT code, 2 runs (130 to 149 atoms): 1,249 to 1,766 s each on 60 vCPUs (AMD EPYC)."]}